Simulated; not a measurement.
{"formula": "Sr2Cu", "space_group": "C2/m", "property": "relaxed structure and formation energy", "method": {"name": "r²SCAN+rVV10", "program": "dft", "known_error": "On crystals of molecules or chains in our tests, it missed measured formation enthalpies by 0.07 eV per atom and volumes by 3% on average. Its competing phases and elements may have used one too. Put on one zero, their energies agreed within 0.13 meV per atom in nine of ten, but about one magnetic run in fifty ended in another state."}, "notes": ["A learned potential took the relaxation's first steps, and DFT finished it. No distortion of lower symmetry was looked for, except any that an order of spins or orbitals brings, so the crystal may be unstable against one.", "The hull is built from a list of measured and predicted phases of these elements, in the same method. Most of those were relaxed by a learned potential and then loosely by DFT, which in a few left the potential's cell as it was.", "In our tests the cohesive energies of 22 transition metals missed by 0.4 eV per atom on average, and a compound carries its elements' errors in proportion.", "The states at the Fermi level are averaged over about 0.1 eV.", "A label such as Sr1 counts that element's sites, in the structure's order."], "caution": "Some of these results are doubtful; see the notes after them.", "values": {"formation_energy_eV_per_atom": -0.023, "energy_above_hull_meV_per_atom": 11, "cohesive_energy_eV_per_atom": 2.7, "band_gap_eV": 0.0, "states_at_fermi_level_per_eV_per_atom": 0.64, "unenhanced_sommerfeld_coefficient_mJ_per_K2_per_mol_of_atoms": 1.51, "density_g_per_cm3": 3.49, "volume_Å3_per_atom": 37.82, "magnetic_order": "ferromagnetic", "kind_of_order_is_decided_in_this_method": true, "net_moment_μB_per_formula_unit": 0.15, "dimensions_of_bonding": 1, "is_polar": false, "nearest_neighbours_Å": {"Cu–Cu": 2.46, "Sr–Cu": 3.11}, "neighbours": {"Sr1": "3 Cu (1 at 3.11 and 2 at 3.21 Å)", "Sr2": "3 Cu (1 at 3.14 and 2 at 3.21 Å)", "Cu": "2 Cu at 2.46 Å (123° apart) and 6 Sr (1 at 3.11, 1 at 3.14 and 4 at 3.21 Å)"}, "lowest_mixture_of_other_formulas": [{"formula": "SrCu", "space_group": "P6_3/mmc", "share_of_atoms": 0.667, "formation_energy_eV_per_atom": -0.051, "structure_is_from": "the Materials Project"}, {"formula": "Sr", "share_of_atoms": 0.333}], "energy_above_that_mixture_meV_per_atom": 11}, "structure": {"cell": {"a": 15.657, "b": 4.316, "c": 6.83, "beta": 100.47}, "sites": [["Sr", "4i", 0.0869, 0, 0.2868], ["Sr", "4i", 0.3402, 0, 0.1949], ["Cu", "4i", 0.2618, 0, 0.5866]], "relaxed_in": "r²SCAN+rVV10", "before_relaxation": {"source": "a calculated one from the Alexandria database", "space_group": "C2/m", "cell": {"a": 15.826, "b": 4.368, "c": 6.712, "beta": 100.63}, "sites": [["Sr", "4i", 0.0872, 0, 0.2877], ["Sr", "4i", 0.3407, 0, 0.1903], ["Cu", "4i", 0.2635, 0, 0.5967]]}}, "notes_on_the_results": {"notes": ["The strongest bonds, judged by their lengths, form chains, and the shortest contact between those is Sr–Cu at 4.11 Å.", "The formation energy is relative to fcc Sr (ferromagnetic in r²SCAN+rVV10, unlike the real metal; the moments lower that metal by about 8 meV per Sr atom) and fcc Cu.", "Another structure of this formula, one built by analogy with a form of Eu₂Cu, in space group Pnma, lies 5 meV per atom above the crystal, which counts as a tie, and has nearly the same volume.", "DFT often gives a metal weak moments that the real one lacks, so this one's may not be real."]}, "run_times": {"relaxation_and_ground_state": ["The learned potential PET-MAD, first guess at the structure, which DFT may not use (6 atoms): 16 s on 4 vCPUs (Intel Xeon).", "r²SCAN+rVV10 single point, 2 runs (6 atoms): 11 s (162 k-points, light settings) and 24 s (48 k-points, spin-polarised) on 4 vCPUs (AMD EPYC).", "r²SCAN+rVV10 single point, 8 runs (spin-polarised, light settings): from 12 s (6 atoms, 160 k-points) to 38 s (6 atoms, 162 k-points) on 16 vCPUs (AMD EPYC), summing to 2.5 min.", "r²SCAN+rVV10 relaxation, 5 runs (6 atoms, 5 steps): from 14 s (200 k-points) to 53 s (432 k-points, spin-polarised) on 16 vCPUs (AMD EPYC), summing to 2.6 min.", "r²SCAN+rVV10 single point with band energies (6 atoms, 432 k-points, bands at 282 k-points, spin-polarised): 41 s on 16 vCPUs (AMD EPYC).", "Together these used 96 vCPU-minutes."]}}